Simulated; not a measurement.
{"material": "P6₃/mmc Ti₂AlN(10-10) on Pm-3m TiTc(110)", "family": "joints between two conductors", "design": {"substrate": "TiTc", "film": "Ti2AlN", "fit": 1}, "method": "One abrupt interface between two stoichiometric slabs in vacuum, at 0 K, with the film strained to the substrate. Each crystal was relaxed beforehand in r²SCAN+rVV10 in VASP. The learned potential PET-MAD ranked its faces and endings, and with D3 chose the arrangement, and but for a ferromagnet set the film's thinning and inner displacements and each slab's far face, which DFT holds as they are. r²SCAN+rVV10 in our DFT code (PAW, 480 eV, dipole correction) relaxed up to 6 Å on each side of the interface, and the same atoms of each slab alone, for up to three pairs of endings. The values are those of the pair with the highest work of separation less what its two cuts cost in the potential.", "check_against_measurements": {"summary": "The works were compared with published values for 30 pairs. The 6 pairs of solid elements, whose values rest on estimated surface energies, were 0.27 J/m² off (root mean square), but the 24 of a metal on a carbide, nitride or boride, mostly measured as liquid drops and then raised by 28% (the median by which the solid metals' calculated surface energies exceed their liquids' measured surface tensions), were 1.3 J/m² too high on average, and their differences hardly beat predicting none (1.15 against 1.26 J/m²). The work functions of 41 faces, nearly all of elements, were 0.31 eV off, and 0.11 eV too low on average. Works between other compounds, and the distance, are unchecked. About a fifth of the library was added after this comparison: most of its magnets, ordered alloys and semimetals, every crystal of over 24 atoms, and those with Pr, Nd or a noble gas.", "properties": {"work of separation": {"bar": "missed, with an error in a change of 1.18 J/m², against a bar of 0.45 and 1.44 for predicting no change", "least_change_taken_as_resolved": "1.45 J/m²"}, "contact potential": {"bar": "missed, with an error in a change of 0.41 eV, against a bar of 0.30 and 0.82 for predicting no change", "least_change_taken_as_resolved": "0.45 eV"}}}, "warnings": ["Nothing tests whether the two crystals would react, or whether this interface could be grown. Other faces, endings or oxygen contents can give very different values."], "substrate": {"formula": "TiTc", "space_group": "Pm-3m", "lattice_lengths_A": [3.088, 3.088, 3.088], "face": "(110)", "cells_in_the_ending": 1, "outer_planes_before_relaxing": "TiTc, TiTc at 2.2 Å", "bare_work_function_eV": 4.63}, "film": {"formula": "Ti2AlN", "space_group": "P6_3/mmc", "lattice_lengths_A": [2.975, 2.975, 13.605], "face": "(10-10)", "cells_in_the_ending": 1, "outer_planes_before_relaxing": "Al, Ti₂ at 0.9 Å, N₂ at 1.7 Å, Ti₂Al at 2.6 Å", "bare_work_function_eV": 4.03}, "fit": "1 cell of Ti₂AlN(10-10) on 3 of TiTc(110), with [1-210] along [001], in 40.5 Å² and 76 atoms; the film is strained by +3.8% and −3.7% in the plane and +0.5% along its normal", "values": {"work_of_separation_J_per_m2": 2.85, "shortest_distance_across_A": 2.28, "contact_potential_eV": -0.6}, "standard_errors": {}, "definitions": {"work_of_separation_J_per_m2": "The energy to part the interface into two relaxed slabs, with the film still strained.", "shortest_distance_across_A": "The shortest distance between an atom of the substrate and one of the film.", "contact_potential_eV": "The film's work function less the substrate's, on the bare faces that join."}, "search": ["the learned potential PET-MAD, with D3's dispersion, relaxed 32 placings, and has a work of separation of 3.57 J/m² for this one", "TiTc ends, before relaxing and in one cell of its face, in TiTc, TiTc at 2.2 Å", "Ti₂AlN ends, before relaxing and in one cell of its face, in Al, Ti₂ at 0.9 Å, N₂ at 1.7 Å, Ti₂Al at 2.6 Å"], "other_endings": [], "bonding": "shortest distance across 2.28 Å (N–Ti, the film's atom first); contacts within 1.17 times their covalent radii and 0.7 Å of both atoms' shortest: N–Ti 4.9 per nm² at 2.28 Å, Ti–Tc 14.8 per nm² at 2.38–3.46 Å, Al–Ti 4.9 per nm² at 2.57–2.75 Å, Ti–Ti 4.9 per nm² at 2.91 Å, Al–Tc 4.9 per nm² at 2.93 Å", "structure": {"cell_A": [[3.088, 0.0, 0.0], [0.0, 13.101, 0.0], [0.0, 0.0, 38.4]], "symbols": "Ti Tc Ti Tc Ti Tc Ti Tc Ti Tc Ti Tc Ti Tc Ti Tc Ti Tc Ti Tc Ti Tc Ti Tc Ti Tc Ti Tc Ti Tc Ti Tc Ti Tc Ti Tc Al Ti Ti N N Ti Ti Al Ti Ti Al N N Ti Ti Al Ti Ti Al N N Ti Ti Al Ti Ti Al N N Ti Ti Al Ti Ti Al N N Ti Ti Al", "substrate_atoms": 36, "positions_from_the_learned_potential_A": [[0.0, 2.18, 6.74], [1.55, 13.1, 6.67], [0.0, 13.1, 8.82], [1.55, 2.18, 8.8], [3.09, 2.18, 10.98], [1.54, 13.1, 10.98], [3.03, 12.99, 13.21], [1.57, 2.1, 13.11], [0.09, 2.1, 15.15], [1.35, 13.02, 15.54], [2.59, 12.96, 17.95], [1.9, 2.23, 17.21], [0.0, 6.55, 6.74], [1.55, 4.37, 6.67], [0.0, 4.37, 8.82], [1.55, 6.55, 8.8], [3.09, 6.55, 10.98], [1.54, 4.37, 10.98], [0.07, 4.37, 13.05], [1.57, 6.64, 13.12], [0.09, 6.63, 15.16], [1.75, 4.37, 15.09], [0.47, 4.36, 17.1], [1.88, 6.48, 17.22], [0.0, 10.91, 6.74], [1.55, 8.73, 6.67], [0.0, 8.73, 8.82], [1.55, 10.92, 8.8], [3.09, 10.92, 10.98], [1.54, 8.73, 10.98], [3.03, 8.83, 13.21], [1.47, 10.91, 13.26], [2.85, 10.91, 15.59], [1.36, 8.82, 15.54], [2.6, 8.85, 17.95], [1.05, 10.91, 17.99], [2.33, 10.9, 31.73], [0.79, 0.03, 31.02], [0.79, 8.68, 31.02], [2.33, 7.53, 30.39], [2.33, 1.18, 30.39], [0.79, 2.24, 29.46], [0.79, 6.47, 29.46], [0.79, 10.91, 29.37], [2.33, 13.08, 28.6], [2.33, 8.73, 28.6], [2.33, 4.36, 28.54], [0.79, 7.61, 27.74], [0.79, 1.11, 27.74], [2.33, 2.2, 26.86], [2.33, 6.51, 26.86], [2.33, 10.91, 26.87], [0.79, 13.07, 26.02], [0.79, 8.74, 26.02], [0.79, 4.36, 26.03], [2.33, 7.64, 25.15], [2.33, 1.08, 25.15], [0.78, 2.18, 24.25], [0.78, 6.53, 24.25], [0.79, 10.91, 24.32], [2.34, 13.04, 23.44], [2.34, 8.77, 23.44], [2.32, 4.36, 23.61], [0.79, 7.74, 22.53], [0.79, 0.98, 22.53], [2.32, 2.1, 21.69], [2.33, 6.62, 21.69], [2.35, 10.91, 21.86], [0.83, 12.89, 20.75], [0.83, 8.93, 20.75], [0.75, 4.36, 21.39], [2.35, 7.85, 19.96], [2.35, 0.86, 19.96], [0.74, 2.14, 19.29], [0.74, 6.57, 19.3], [2.2, 4.35, 19.26]], "relaxed_positions_A": [[0.0, 2.18, 6.74], [1.55, 13.1, 6.67], [0.0, 13.1, 8.82], [1.55, 2.18, 8.8], [3.09, 2.18, 10.98], [1.54, 13.1, 10.98], [3.05, 12.98, 13.19], [1.55, 2.1, 13.12], [0.04, 2.05, 15.17], [1.37, 13.0, 15.56], [2.56, 12.97, 18.01], [1.82, 2.21, 17.25], [0.0, 6.55, 6.74], [1.55, 4.37, 6.67], [0.0, 4.37, 8.82], [1.55, 6.55, 8.8], [3.09, 6.55, 10.98], [1.54, 4.37, 10.98], [0.06, 4.37, 13.06], [1.55, 6.63, 13.13], [0.04, 6.68, 15.18], [1.73, 4.36, 15.08], [0.47, 4.36, 17.05], [1.81, 6.51, 17.25], [0.0, 10.91, 6.74], [1.55, 8.73, 6.67], [0.0, 8.73, 8.82], [1.55, 10.92, 8.8], [3.09, 10.92, 10.98], [1.54, 8.73, 10.98], [3.05, 8.85, 13.19], [1.49, 10.92, 13.27], [2.84, 10.91, 15.63], [1.38, 8.83, 15.56], [2.56, 8.85, 18.01], [1.07, 10.91, 18.04], [2.3, 10.9, 31.79], [0.76, 0.03, 31.08], [0.76, 8.68, 31.08], [2.3, 7.53, 30.45], [2.3, 1.18, 30.45], [0.76, 2.24, 29.52], [0.76, 6.47, 29.52], [0.76, 10.91, 29.43], [2.3, 13.09, 28.66], [2.3, 8.73, 28.66], [2.3, 4.36, 28.6], [0.76, 7.61, 27.8], [0.76, 1.11, 27.8], [2.3, 2.2, 26.92], [2.3, 6.51, 26.92], [2.3, 10.91, 26.93], [0.76, 13.07, 26.08], [0.76, 8.74, 26.08], [0.76, 4.36, 26.09], [2.3, 7.64, 25.21], [2.3, 1.08, 25.21], [0.75, 2.19, 24.33], [0.75, 6.52, 24.33], [0.76, 10.91, 24.35], [2.31, 13.03, 23.51], [2.3, 8.78, 23.51], [2.29, 4.36, 23.63], [0.76, 7.73, 22.61], [0.76, 0.98, 22.61], [2.29, 2.12, 21.78], [2.29, 6.59, 21.78], [2.31, 10.91, 21.83], [0.78, 12.93, 20.84], [0.78, 8.89, 20.84], [0.72, 4.36, 21.36], [2.31, 7.85, 20.04], [2.31, 0.87, 20.04], [0.72, 2.13, 19.35], [0.72, 6.59, 19.36], [2.17, 4.36, 19.21]], "largest_force_eV_per_A": 0.022}, "run_times": ["structure search with the learned potential PET-MAD and D3 (76 atoms): 81 s on 16 vCPUs (AMD EPYC).", "r²SCAN+rVV10 relaxation of a slab in our DFT code, 3 runs (36 to 76 atoms): 44 to 211 s each on 16 vCPUs (AMD EPYC).", "r²SCAN+rVV10 single point of a slab in our DFT code, 3 runs (36 to 76 atoms): 31 to 158 s each on 16 vCPUs (AMD EPYC, Intel Xeon)."]}